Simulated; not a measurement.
{"material": "amorphous C₆₅H₂₁Si₁₄ at 1.864 g/cm³", "nominal_atomic_percent": {"C": 65.0, "H": 21.0, "Si": 14.0}, "how_its_cells_were_made": "Learned potentials (NEPs) cooled 6 melts of about 114 atoms (starting temperature 4000 K) at 8.8 to 140 K/ps, at the stated density. Of several coolings of each, the amorphous one of lowest energy was annealed by the learned potential PET-MAD. The amorphous ones were 5 from NEP89. VASP, in r²SCAN+rVV10 without spin, then relaxed each glass's atoms at 0 K. Springs hindered gas molecules from forming while it was hot. The density is an input. So fast a quench leaves far more dangling bonds than a real film has, and the composition may really crystallise or unmix.", "remarks": ["Some of these results are doubtful; see the notes after them."], "cell": "Number 5 of 5. One cell's values scatter about the glass's.", "atoms_in_the_cell": {"C": 74, "H": 24, "Si": 16}, "structure": {"method": "A learned potential's quench, last relaxed in r²SCAN+rVV10 by our DFT code.", "cubic_cell_side_angstrom": 10.667, "positions_angstrom": {"C": [[8.68, 0.58, 0.61], [9.64, 6.35, 2.49], [8.19, 3.16, 2.56], [8.07, 6.05, 4.83], [7.52, 6.63, 3.67], [7.7, 0.24, 10.37], [4.4, 0.2, 5.09], [9.18, 3.94, 6.85], [6.02, 9.52, 9.18], [5.48, 2.23, 3.99], [7.35, 9.5, 5.22], [4.7, 6.01, 8.82], [5.02, 7.28, 8.3], [9.72, 0.36, 2.92], [5.68, 8.41, 3.08], [6.12, 7.06, 3.63], [2.81, 2.11, 7.77], [5.56, 8.19, 9.29], [2.31, 9.51, 2.56], [0.18, 1.26, 2.74], [6.8, 3.45, 7.14], [9.25, 2.98, 1.68], [10.17, 5.78, 3.7], [3.62, 2.45, 10.27], [1.82, 6.51, 6.46], [8.35, 10.22, 7.64], [9.38, 5.6, 4.85], [2.14, 2.57, 6.62], [9.79, 4.85, 9.11], [1.76, 7.57, 5.71], [8.31, 6.76, 2.51], [4.78, 5.98, 5.48], [7.62, 3.12, 4.99], [5.7, 3.29, 6.26], [3.85, 1.15, 2.68], [8.0, 3.43, 6.35], [1.65, 8.51, 4.77], [6.76, 3.55, 2.14], [2.22, 1.26, 8.73], [9.34, 6.12, 8.91], [6.71, 9.88, 10.35], [9.27, 0.29, 5.46], [4.51, 1.22, 4.03], [0.88, 5.35, 3.74], [5.68, 2.64, 2.66], [2.53, 3.7, 5.9], [8.86, 9.0, 8.02], [10.02, 4.92, 6.07], [6.39, 8.85, 0.68], [5.76, 7.75, 10.64], [10.63, 6.42, 1.39], [8.75, 0.03, 1.94], [4.63, 2.17, 1.89], [6.56, 9.09, 2.05], [2.56, 1.51, 10.1], [1.19, 0.26, 8.33], [9.43, 8.57, 9.28], [0.68, 2.39, 0.66], [3.91, 4.96, 8.13], [2.45, 8.59, 3.55], [9.11, 2.5, 8.95], [8.49, 3.08, 3.92], [9.19, 10.57, 4.16], [7.96, 9.88, 3.93], [4.96, 6.45, 4.12], [7.64, 9.9, 2.58], [0.06, 6.96, 0.11], [10.55, 2.37, 1.95], [1.62, 1.15, 0.51], [8.03, 10.53, 6.19], [9.73, 7.28, 9.69], [4.53, 2.71, 0.61], [6.23, 2.85, 5.02], [9.4, 3.71, 8.3]], "H": [[9.56, 3.07, 4.16], [3.38, 10.49, 5.22], [10.21, 5.7, 6.81], [5.92, 10.13, 8.29], [7.43, 5.92, 5.7], [6.59, 4.53, 2.6], [7.7, 8.5, 5.49], [7.38, 0.75, 6.17], [1.15, 3.33, 0.36], [7.87, 7.15, 1.6], [10.01, 0.93, 5.91], [9.73, 9.36, 9.97], [1.15, 2.15, 6.43], [0.17, 0.65, 8.43], [4.73, 0.62, 6.06], [8.89, 8.24, 7.23], [2.93, 9.28, 1.67], [1.26, 10.02, 8.94], [10.39, 4.66, 10.0], [0.99, 0.31, 0.17], [0.78, 9.16, 4.83], [1.32, 10.63, 7.29], [8.65, 6.3, 8.09], [4.18, 0.19, 2.23]], "Si": [[4.2, 4.44, 6.3], [5.0, 7.46, 6.43], [4.07, 3.14, 8.66], [2.43, 6.15, 8.21], [1.94, 0.66, 2.32], [5.22, 5.96, 10.65], [3.25, 6.41, 1.06], [1.45, 5.51, 2.09], [6.11, 3.76, 0.33], [3.9, 7.51, 3.01], [7.94, 1.05, 8.72], [1.23, 4.9, 5.45], [1.81, 7.39, 10.14], [6.37, 2.83, 8.79], [9.53, 2.2, 0.06], [5.51, 9.26, 4.87]]}}, "density": {"method": "It's an input.", "g_per_cm3": 1.86}, "pressure": {"method": "The static pressure at that density, in r²SCAN+rVV10 by our DFT code.", "known_error": "It was within 1.5 GPa of VASP's in 19 films. It depends on the quench, and isn't a prediction of a deposited film's stress.", "gpa": -0.6}, "thermal_conductivity": {"method": "Calculated by the harmonic theory of Allen and Feldman, in r²SCAN+rVV10 without spin, by our plane-wave PAW DFT code. That relaxed the cell's atoms again at its volume, to 0.003 eV/Å, and found its force constants by perturbation theory, at 500 eV and the k-point (¼, ¼, ¼). They were interpolated to 4×4×4 wavevectors. The long-ranged forces of the Born charges are left out in this cell, where the filled and empty levels at that k-point, which may be a defect's, lie within 0.5 eV, and the levels there are smeared by 0.05 eV. A mode's diffusivity sums its couplings to the others by the heat flux, and we gave that sum's delta function a Gaussian's standard deviation of 2.2 meV, which is four spacings of the lower half of the modes. The modes have Bose–Einstein statistics, and the structure is frozen at every temperature. Anharmonicity, the long free paths of sound waves, any electrons' heat and a film's interfaces are left out.", "known_error": "It failed its check, and can read far too low. For 17 films of silicon nitride, silicon and carbon at room temperature, it gave a median 0.7 of the measured value, and 0.4 to 1.0 for eight in ten. It told them apart no better than one constant does. Hydrogenated silicon came out at a third of the measured value, and a bulk diamond-like carbon at under a tenth. Three carbon films read 0.8 to 1.5 at room temperature, and 0.4 to 0.9 at 100 K.", "at_300_k_w_per_m_k": 0.873, "along_x_y_and_z_at_300_k_w_per_m_k": [0.752, 0.675, 1.19], "by_temperature_w_per_m_k": {"100 K": 0.368, "150 K": 0.556, "200 K": 0.696, "250 K": 0.798, "300 K": 0.873, "400 K": 0.971, "500 K": 1.03, "600 K": 1.07}}, "notes_on_the_results": {"remarks": ["1 of the 6 melts ended with crystallites or stacked layers, and is left out."]}, "run_times": ["r²SCAN+rVV10 relaxation, perturbation theory and Allen–Feldman sums in our DFT code (114 atoms): 514 s on 16 vCPUs (AMD EPYC)."]}